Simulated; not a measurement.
{"formula": "Sc2Ni21B6", "space_group": "Fm-3m", "property": "Bader charges", "method": {"name": "r²SCAN, with Bader's analysis of the density", "program": "our DFT code", "known_error": "In our tests on over 100 crystals, our DFT code's and VASP's mean charges of an element differed by 0.01 e in the median, and by about 0.3 e at most, in perchlorates, where our DFT code's match a calculation with all the electrons."}, "notes": ["Sites are numbered by element in the order of the structure's list, and are given only where an element's atoms differ by 0.05 e or more.", "A Bader charge is not an oxidation state: in a salt it's usually smaller, and in an alloy it also counts how the atoms share the space.", "Our own script averages the atoms' charges, and gives any maximum of the density on a bond between two like atoms of a non-metal or metalloid to those atoms.", "Electrons between the atoms, as in an electride, count as an atom's unless the density has a maximum there."], "caution": "The crystal's structure or ground state is in some doubt; see the notes after the results.", "structure": {"cell": {"a": 10.463}, "sites": [["Sc", "8c", 0.25, 0.25, 0.25], ["Ni", "4a", 0, 0, 0], ["Ni", "32f", 0.3854, 0.3854, 0.3854], ["Ni", "48h", 0, 0.1691, 0.1691], ["B", "24e", 0.2708, 0, 0]], "relaxed_in": "r²SCAN", "starting_structure": "a measured one from the Crystallography Open Database"}, "values": {"mean_charges_e": {"Sc": 1.57, "Ni": -0.06, "B": -0.3}, "charges_of_unlike_sites_e": {"Ni1": 0.17, "Ni2": -0.05, "Ni3": -0.09}, "mean_basin_volumes_Å3": {"Sc": 9.5, "Ni": 10.7, "B": 7.2}}, "ground_state": {"method": "r²SCAN", "program": "our DFT code", "energy_above_hull_meV_per_atom": 0, "magnetic_order": "ferromagnetic"}, "notes_on_the_results": {"notes": ["The remaining notes are on the crystal's structure and ground state.", "DFT often gives a metal weak moments that the real one lacks, so this one's may not be real."]}, "run_times": {"this_property": ["Our DFT code, r²SCAN single point with Bader charges (29 atoms, 8×8×8 k-mesh, spin-polarised): 1.8 min on 16 vCPUs (AMD EPYC)."]}}